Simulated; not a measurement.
{"step": "CH3CHCHCH2* → CH2CHCHCH2* + H*", "face": "Rh(100)", "about": "Part of a network of reactions for the thermal atomic layer deposition of Rh on itself. The slab was cut from the crystal at rev-vdW-DF2's lattice (a = 3.811 Å), and is 7.6 Å thick, with its lowest 60% of atoms held. In rev-vdW-DF2 its surface energy is 14% above that of the lowest face that was tried, (111). In rev-vdW-DF2's tests of this slab with Cl, CO and an adatom, a finer k-mesh than the energies' moved an energy of adsorption by up to 0.01 eV (0.6%), a wider cell (where the site was the same) by 0.007 eV (0.4%), and more held layers by 0.02 eV (1.1%), where the percentages are of those energies' mean size.", "method": "Plane-wave PAW DFT in our DFT code. rev-vdW-DF2 made the structures and vibrations, from starts that learned potentials proposed, and r²SCAN+rVV10, optB88-vdW and RPBE are single points on those structures. optB88-vdW is close kin to rev-vdW-DF2, so their agreement shows little, and RPBE has no dispersion, so it binds large fragments too weakly. A star marks what is adsorbed. Each fragment is alone in its cell on a clean face, where a film that grows is crowded and rough. Energies are electronic, with no zero-point energy unless they say so. The slab is Rh80, with its lowest 48 atoms held, in a cell of 1.16 nm² by 25 Å, with a dipole correction. Its k-mesh is 2×2 shifted for structures and 3×3 for energies, which are extrapolated from a Gaussian smearing of 0.2 eV. Each energy had a search for lower electronic states. rev-vdW-DF2's also tested for a magnet, and the other methods have spin only where it found one. Wavenumbers are with the slab held still, so by the reduced mass the stretch of a bond to one of its atoms is too low, by up to about half where that atom is much the lighter. Reactants and products are each at their lowest found, and apart, from runs that aren't among those timed here. Atoms count as bonded within 1.22 times the sum of their covalent radii plus 0.1 Å, and hollows of different stacking aren't told apart.", "search": "The learned potential PET-MAD began 18 scans and 40 guesses with the bonds half made, and refined the lowest, which it also tried at 24 other places. Another learned potential climbed from 32 copies of the lowest tops. DFT tried 3 of the lowest paths, and a lower one may exist. Moves between sites and conformers are taken to be faster than the step. One calculator jumped between all these structures, which is the likely cause of any warning on its trajectory's energy.", "known_errors": ["Against 15 barriers of small molecules on Ru, Rh, Ir and NiAl, derived from measurements (three are those of functionals that match molecular beams, one of them RPBE), the mean absolute error was 0.41 eV (46% of the mean size) in rev-vdW-DF2, 0.50 (55%) in r²SCAN+rVV10, 0.35 (39%) in optB88-vdW and 0.16 (18%) in RPBE. On average rev-vdW-DF2 put the 7 from the gas 0.56 eV (77%) too low, the 5 splittings on the surface 0.29 eV (31%) too low and the 3 recombinations 0.28 eV (22%) too high. In rev-vdW-DF2, 29 differences between them of over 0.2 eV (0.87 on average) were 58% off, and 86% had the right sign. So rev-vdW-DF2 missed our pass mark (0.2 eV and 25%, with differences under 50% off and 85% right in sign). RPBE met it. Trends between faces are barely tested. No measured case had a halogen, a precursor or a large ligand, or was on Mo or a silicide.", "A random 162 steps were searched again on PET-MAD alone, about three times as hard and from another seed. In rev-vdW-DF2 its top was over 0.1 eV lower (about 14% of a typical barrier) in 24, and that much higher in 11. Only 10 of the lower ones were converged saddles that lead to the products, and those were at most 0.5 eV lower.", "As a test of the program alone, VASP made r²SCAN+rVV10 single points on the same structures for 1099 steps of smaller fragments without spin. Its barriers differed from our DFT code's by a mean 0.004 eV (0.6% of their mean size), and by at most 0.03."], "outcome": "The top is a saddle that was converged on DFT's forces, with a negative curvature along its mode. DFT relaxations from its two sides gave the structures before and after it. Those could stop at 0.05 eV/Å, so either may be a shelf and no true minimum.", "top_above_the_reactants_eV": {"rev-vdW-DF2": 0.28, "r²SCAN+rVV10": 0.25, "optB88-vdW": 0.38, "RPBE": 0.46, "range": "0.21 eV, 61% of their mean size (0.13 eV without RPBE)"}, "reaction_energy_eV": {"rev-vdW-DF2": -0.43, "r²SCAN+rVV10": -0.51, "optB88-vdW": -0.37, "RPBE": -0.22, "range": "0.29 eV, 76% of their mean size (0.14 eV without RPBE)", "signs": "agree"}, "rates": {"about": "By transition-state theory, at kT/h over the highest in free energy of the top and the two sides, with no tunnelling, diffusion or count of equivalent paths. Where two fragments meet, a constant is per site, and is to be multiplied by both coverages. The adsorbate's atoms vibrate harmonically on a rigid slab, with imaginary modes and those under 50 cm⁻¹ raised to that, which understates the entropy of what is loosely bound.", "°C": [200, 300, 400], "forward": {"rev-vdW-DF2_zero_point_change_to_the_top_eV": -0.12, "rev-vdW-DF2_prefactor_over_the_top_at_300_°C_per_s": "1.2e+12", "log10_rate_constant_per_s": {"rev-vdW-DF2": [10.3, 10.7, 10.9], "r²SCAN+rVV10": [10.7, 10.9, 11.1], "optB88-vdW": [9.3, 9.8, 10.2], "RPBE": [8.5, 9.1, 9.6], "range": [2.2, 1.8, 1.5], "range_without_RPBE": [1.4, 1.1, 0.9]}}, "backward": {"rev-vdW-DF2_zero_point_change_to_the_top_eV": 0.0, "rev-vdW-DF2_prefactor_over_the_top_at_300_°C_per_s": "4.4e+12", "log10_rate_constant_per_s": {"rev-vdW-DF2": [5.0, 6.3, 7.3], "r²SCAN+rVV10": [4.4, 5.9, 6.9], "optB88-vdW": [4.7, 6.1, 7.1], "RPBE": [5.3, 6.6, 7.5], "range": [0.9, 0.7, 0.6], "range_without_RPBE": [0.6, 0.4, 0.4]}}}, "in_rev-vdW-DF2": {"apart": {"CH3CHCHCH2*": "C to 1 Rh (×3)", "CH2CHCHCH2*": "C to 1 Rh (×4)", "H*": "H to 2 Rh"}, "along_the_path": {"before": {"eV_against_the_top_on_the_structures_mesh": -0.01, "parting_C8–H11_Å": 1.24, "bonded": "C to 1 Rh (×4); H to 1 Rh"}, "top": {"eV_against_the_top_on_the_structures_mesh": 0.0, "parting_C8–H11_Å": 1.36, "bonded": "C to 1 Rh (×4); H to 1 Rh"}, "after": {"eV_against_the_top_on_the_structures_mesh": -0.71, "parting_C8–H11_Å": 3.46, "bonded": "C to 1 Rh (×4); H to 2 Rh"}}, "at_the_top": {"bonds_to_the_slab_Å": {"C1–Rh(s)": [2.12], "C4–Rh(s)": [2.17], "C6–Rh(s)": [2.25], "C8–Rh(s)": [2.24], "H11–Rh(s)": [1.73]}, "own_bonds_Å": {"C1–C4": 1.46, "C4–C6": 1.45, "C6–C8": 1.47, "C8–H11": 1.36}, "bader_charge_e": -0.09, "bader_charges_e": {"C1": -0.12, "C4": -0.08, "C6": -0.08, "C8": -0.09}, "work_function_eV": {"clean": 5.37, "with_it": 4.6}, "d_band_centre_of_the_bonded_atoms_when_clean_eV": -1.7, "largest_move_of_a_slab_atom_Å": 0.21, "wavenumbers_cm-1": "479i 90 100 107 279 318 338 396 473 534 618 645 777 837 897 935 939 1017 1088 1120 1155 1192 1337 1375 1403 1416 1592 2938 2982 2985 3019 3041 3059", "structure_Å": "C1 0.00 0.00 2.08; H2 0.51 0.93 2.38; H3 0.44 -0.88 2.57; C4 -1.46 0.03 2.09; H5 -1.96 -0.87 2.49; C6 -2.26 1.24 2.13; H7 -3.31 1.08 2.38; C8 -1.76 2.59 2.40; H9 -2.43 3.18 3.03; H10 -0.71 2.67 2.71; H11 -1.74 3.54 1.43; Rh(s) 0.58 -0.29 0.06; Rh(s) -2.08 -0.32 0.04; Rh(s) -2.15 2.39 0.20"}}, "run_times": ["a search for a fragment's poses with the learned potential PET-MAD (91 atoms): 801 s on 16 vCPUs (Intel Xeon).", "a search for a step's saddles with the learned potential PET-MAD (91 atoms): 1,078 s on 16 vCPUs (AMD EPYC).", "rev-vdW-DF2 search for a saddle and its ends in our DFT code, with the learned potential PET-MAD choosing the steps (91 atoms): 838 s on 16 vCPUs (AMD EPYC).", "rev-vdW-DF2 relaxation of a slab in our DFT code (80 atoms): 67 s on 16 vCPUs (Intel Xeon).", "rev-vdW-DF2 single point on a slab in our DFT code, with a search for lower electronic states, 3 runs (80 to 91 atoms): 36 to 654 s each on 16 vCPUs (AMD EPYC, Intel Xeon).", "r²SCAN+rVV10 single point on a slab in our DFT code, with a search for lower electronic states, 2 runs (80 to 91 atoms): 157 to 886 s each on 16 vCPUs (AMD EPYC, Intel Xeon).", "optB88-vdW single point on a slab in our DFT code, with a search for lower electronic states, 2 runs (80 to 91 atoms): 64 to 129 s each on 16 vCPUs (AMD EPYC, Intel Xeon).", "RPBE single point on a slab in our DFT code, with a search for lower electronic states, 2 runs (80 to 91 atoms): 58 to 153 s each on 16 vCPUs (AMD EPYC, Intel Xeon).", "searches for saddles and their ends with a learned potential, and not DFT (91 atoms): 22 s on one shared H100.", "rev-vdW-DF2 force constants of an adsorbate by finite differences in our DFT code, 2 runs (91 atoms): 708 to 1,513 s each on 16 vCPUs (AMD EPYC, Intel Xeon)."]}